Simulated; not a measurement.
{"formula": "Sr3CeS7", "space_group": "Imm2", "property": "band gap", "method": {"name": "HSE06, without phonons or spin–orbit coupling, but for the values that name the coupling", "program": "dft", "known_error": "In our three tests on gaps that end in an empty f level, HSE06 without spin–orbit coupling lay 0 to 1.1 eV above the measured optical gap."}, "notes": ["HSE06's band edges were sought on its k-mesh, at points where the ground state's bands lie at or near their edges, and where its own levels pointed to a narrower gap. So a place that symmetry doesn't fix is usually taken from those bands, and is only rough.", "The change that spin–orbit coupling makes to the gap is from HSE06 made self-consistent with it.", "Coordinates of k are in the reciprocal axes of the conventional cell.", "The remaining notes are on the crystal's structure and ground state.", "r²SCAN leaves the 4f electron of trivalent Ce at the Fermi level, which can make an insulator a metal. A partly filled 4f shell has several states in r²SCAN, and a calculation can end in one that is up to 0.1 eV per atom above the lowest."], "caution": "The crystal's structure or ground state is in some doubt; see the notes after the results.", "structure": {"cell": {"a": 5.426, "b": 11.505, "c": 8.799}, "sites": [["Sr", "2a", 0, 0, 0], ["Sr", "4d", 0, 0.261, 0.2952], ["Ce", "2b", 0, 0.5, 0.9084], ["S", "2a", 0, 0, 0.3452], ["S", "4c", 0.3076, 0, 0.709], ["S", "4d", 0, 0.2638, 0.9494], ["S", "4d", 0, 0.4095, 0.6042]], "relaxed_in": "r²SCAN+rVV10", "starting_structure": "a calculated one, made by putting other elements into a structure from the Materials Project or the Crystallography Open Database and relaxing it with the learned potential PET-OMat"}, "values": {"band_gap_eV": 1.97, "gap_type": "indirect", "valence_top_at": "zone-boundary point k = (0.5, 0, 0.5)", "conduction_bottom_at": "near k = (0.2, 0, 0.6)", "least_direct_gap_eV": 2.04, "least_direct_gap_at": "zone-boundary point k = (0.5, 0, 0.5)", "band_gap_with_spin_orbit_eV": 1.81, "valence_top_with_spin_orbit_at": "near k = (0.53, 0, 0)", "conduction_bottom_with_spin_orbit_at": "near k = (0.22, 0, 0.5)", "least_direct_gap_with_spin_orbit_eV": 1.9}, "ground_state": {"method": "r²SCAN+rVV10", "program": "dft", "energy_above_hull_meV_per_atom": 3, "band_gap_eV": 1.12, "magnetic_order": "none"}, "notes_on_the_results": {"notes": ["The remaining notes are on the crystal's structure and ground state.", "Its Ce comes out tetravalent, with no moment, which is doubtful in a compound without N, O, F or Cl: in our tests Ce was trivalent in all 30 such compounds that had a gap and a measured structure, though most of their formulas ask for that. So the real crystal, if it exists, may have moments on Ce, and then a narrower gap or none, whatever the method's usual error."]}, "run_times": {"this_property": ["HSE06 single point with band energies, 2 runs (11 atoms): 92 s (3×3×3 k-mesh, bands at 11 k-points) and 4.8 min (75 k-points, bands at 10 k-points) on 16 vCPUs (Intel Xeon).", "r²SCAN+SOC single point with band energies (11 atoms, 24 k-points, with a search for the band edges over many further k-points): 10 s on 16 vCPUs (AMD EPYC).", "HSE06+SOC single point with band energies (11 atoms, 3×3×3 k-mesh, bands at 4 k-points): 5.6 min on 16 vCPUs (Intel Xeon).", "r²SCAN single point, 2 runs (11 atoms): 7 s (45 k-points) and 20 s (192 k-points) on 4 vCPUs (Intel Xeon).", "r²SCAN single point with band energies, 2 runs (11 atoms, 45 k-points): 15 s (bands at 43 k-points) and 20 s (bands at 56 k-points) on 4 vCPUs (Intel Xeon).", "Together these used 3.3 vCPU-hours."]}}